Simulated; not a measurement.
{"formula": "Cu6NbO8", "space_group": "I422", "property": "band gap", "method": {"name": "HSE06, without phonons or spin–orbit coupling", "program": "dft", "known_error": "In our tests on nine magnetic oxides of copper, HSE06's gap was always wider than the measured one, by 1.4 eV on average."}, "notes": ["Whether the gap is direct is judged in the zone of the magnetic cell, which is twice as large as the crystal's primitive cell and folds its bands.", "An atomic sphere holds only a third to three quarters of a 4d or 5d ion's spin.", "The remaining notes are on the crystal's structure and ground state.", "r²SCAN binds monovalent Cu in oxides too weakly against divalent Cu and the metal, by about 0.1 eV for each Cu atom in our test against measurement. So it makes Cu₂O unstable against CuO and Cu, though the real one is stable.", "Without a U, r²SCAN can turn an insulating oxide or halide with moments into a metal.", "r²SCAN can give a metal moments that are too large, or that the real one lacks, and can choose the wrong order."], "caution": "Some of these results are doubtful; see the notes after them.", "values": {"band_gap_eV": 0.81, "gap_type": "indirect", "least_direct_gap_eV": 0.89, "sizes_of_the_largest_moments_within_atomic_spheres_μB": {"Cu": 0.69, "Nb": 0.55}}, "structure": {"cell": {"a": 6.44, "c": 9.182}, "sites": [["Cu", "4c", 0, 0.5, 0], ["Cu", "8j", 0.2686, 0.7686, 0.25], ["Nb", "2a", 0, 0, 0], ["O", "16k", 0.0228, 0.2711, 0.8658]], "relaxed_in": "r²SCAN", "starting_structure": "a calculated one from the Alexandria database"}, "ground_state": {"method": "r²SCAN", "program": "dft", "energy_above_hull_meV_per_atom": 122, "band_gap_eV": 0.0, "magnetic_order": "antiferromagnetic"}, "notes_on_the_results": {"notes": ["HSE06's run for the gap ends with other moments than the ground state's: the net moment per formula unit goes from 0.00 to 1.00 μB and the moment on one Nb goes from 0.00 to 0.55 μB.", "The structure was relaxed as a metal's, since r²SCAN leaves it no gap.", "The remaining notes are on the crystal's structure and ground state.", "The crystal's relaxation began in space group Fm-3m with 15 atoms in the primitive cell, and didn't keep that symmetry.", "The ground state's Fermi level lies about 0.3 eV above a gap of about 0.3 eV, with 2 electrons between them for every 30 atoms."]}, "run_times": {"this_property": ["HSE06 single point with band energies, 2 runs (30 atoms, 75 k-points, spin-polarised): 2.5 min (bands at 8 k-points) and 3.0 min (bands at 5 k-points) on 32 vCPUs (AMD EPYC).", "PBEsol+U single point, 2 runs (30 atoms, 8 k-points, spin-polarised): 10 to 12 s each on 4 vCPUs (AMD EPYC).", "PBEsol+U search for the lowest filling of the orbitals (30 atoms, 8 k-points, spin-polarised, light settings): 69 s on 4 vCPUs (Intel Xeon 6975P-C).", "HSE06 single point with band energies (30 atoms, 75 k-points, bands at 8 k-points, spin-polarised): 20 min on 32 vCPUs (AMD EPYC).", "Together these used 14 vCPU-hours."]}}